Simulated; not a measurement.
{"formula": "Ba2Ho(BO3)2Cl", "space_group": "P2_1/m", "property": "point defect", "of": {"defect": "Dy on Ho's site"}, "method": {"name": "r²SCAN supercell at one k-point, searched from several starting structures in PBEsol, corrected for its size, and set against HSE06's band edges, with the 4f electrons of Dy held in the core, as many as Dy³⁺ has", "program": "VASP 6.6.1, with our DFT code for the band edges and the permittivity, and pydefect 0.10.1 for the correction", "known_error": "This sort of defect wasn't checked systematically, but donors' levels deeper than 0.1 eV were 0.4 eV from measured ones on average, and anion vacancies' 0.6 eV; any level at which the 4f shell of Dy gains or loses an electron is missing, and so is any charge that needs one; formation energies were 0.5 eV off for Schottky and Frenkel pairs, nearly all in halides, and a like calculation of neutral oxygen vacancies was 0.8 eV off."}, "notes": ["Charges from +2 to −2 were calculated, in a supercell of 96 atoms whose images lie 12.4 Å apart. There, at one mean-value k-point, away from Γ, VASP relaxed 15 defect structures with PBEsol, and then, with r²SCAN, the best at each charge that the defect held. A relaxation stops, often at its first step in the second functional, once it is predicted to gain under 4 meV more in the first or 8 meV in the second, and that gain is counted. One that runs out of steps may have up to 50 meV left. The size correction (after Kumagai and Oba) uses a static permittivity of 9.4 to 12.7 by axis.", "An electron that might trap itself beside it wasn't sought. Only the nearest neighbours are listed, so longer bonds may be left out.", "The remaining notes are on the crystal's structure and ground state.", "Ho is calculated as trivalent, with its 4f electrons held in the core, so their moment and levels are left out. Its PAW file is pslibrary's, regenerated with an added f projector that was set by agreement with VASP.", "The gap in r²SCAN is usually too narrow, but the 4f levels that are left out, above all Pr's and Tb's, can really lie inside a wide gap, and make the real one narrower still."], "caution": "Some of these results are doubtful; see the notes after them.", "values": {"stable_charges": null, "transition_levels": null, "formation_energy_with_fermi_level_at_valence_band_top_eV": null, "formation_energy_with_fermi_level_in_mid_gap_eV": null}, "structure": {"cell": {"a": 6.412, "b": 5.297, "c": 11.283, "beta": 96.17}, "sites": [["Ba", "2e", 0.0915, 0.25, 0.205], ["Ba", "2e", 0.3433, 0.25, 0.5757], ["Ho", "2e", 0.3484, 0.25, 0.9138], ["B", "2e", 0.6232, 0.25, 0.2733], ["B", "2e", 0.7898, 0.25, 0.9278], ["O", "2e", 0.4761, 0.25, 0.3531], ["O", "2e", 0.9938, 0.25, 0.9075], ["O", "4f", 0.2921, 0.5272, 0.764], ["O", "4f", 0.3255, 0.5303, 0.0649], ["Cl", "2e", 0.8513, 0.25, 0.5869]], "relaxed_in": "r²SCAN", "starting_structure": "a measured one from the Crystallography Open Database"}, "ground_state": {"method": "r²SCAN", "program": "our DFT code", "energy_above_hull_meV_per_atom": 0, "magnetic_order_without_4f_moments": "none"}, "notes_on_the_results": {"notes": ["The band edges are HSE06's, by our DFT code, 5.8 eV apart. Aligned by the mean electrostatic potential, HSE06's valence-band top lies 0.81 eV below r²SCAN's, and its conduction-band bottom 0.29 eV above r²SCAN's, whose gap is 4.72 eV with the supercell's settings. The 4f electrons of Ho are held in the core, so any band edge, level or trapping that they would bring is left out. Unless it is said below, a deep level stays put while those edges move, so its depth changes by that edge's shift.", "The defect's levels aren't settled, since at a charge of +2 and −1 a run didn't finish or didn't settle.", "The study goes on without counting those runs of the defect, so none of the numbers below is settled. That leaves no calculated state at a charge of +2 and −1, though one there may be stable. It may lie far lower, so any formation energy below may be far too high, and any charge beyond those that were calculated is a guess. As the Fermi level rises through the gap, the defect's charge goes from +1 to 0. (+1/0) lies 0.84 eV above the valence-band top and 4.97 eV below the conduction-band bottom: its hole traps itself on a single O (one with 1 B and 4 Ba neighbours). That comes from the closed shell's own orbital, counted from the band edge, which avoids the self-interaction that spreads such a carrier. This level moves with that edge, so HSE06's shift is no part of its depth. This study doesn't try the perfect crystal, which may trap a hole as deeply by itself.", "At a charge of 0, it has 7 O at 2.25 to 2.39 Å, where Ho had 7 O at 2.24 to 2.38 Å. At a charge of +1 the defect has the trapped hole. 64% of its orbital is on one O, with 29% in all on two more O nearby. The first O's bond to B, of 1.37 Å, hardly changes, and its 4 bonds to Ba, of 2.72 to 2.98 Å, change by between −0.01 and +0.36 Å. The O moves 0.25 Å relative to those neighbours.", "Formation energy, not settled: −0.16 eV with the Fermi level in mid-gap (−1.00 eV at the valence-band top and −0.16 eV at the conduction-band bottom), under the conditions of growth that favour the defect most, with chemical potentials, counted from the elements at 0 K, of −8.13 eV for Dy and −8.33 eV for Ho, in equilibrium with solid DyBO₃ (structure by analogy) and solid Ba₂(BO₃)Cl (structure by analogy). Where the energy is below zero, the defect would form until it had moved the Fermi level. The competing phases have Dy only as trivalent, so a real phase with another valence could raise the defect's least cost.", "At a charge of +1 the defect can capture an electron from the conduction-band bottom, which frees 4.97 eV. Its luminescence isn't settled, since its levels aren't, so these numbers are only for information. The atoms then move, by 5.1 amu^½ Å in mass-weighted distance, and give 1.25 eV to phonons, so the emission peaks at 3.72 eV. Of that relaxation, 0.39 eV is the correction for the cell's size, mostly for the ions' polarisation beyond it. The motion and its forces are only those within the cell. By the forces that set off that motion, the phonons' mean energy is 69 meV, and so the Huang–Rhys factor is 18. That makes the band 0.69 eV wide at half its height in the cold, and 0.74 eV at 300 K. The two states' parabolas cross 2.8 eV up, which is the classical barrier to capture without light. Any error in HSE06's gap passes into these energies.", "At a charge of +2 and −1 at least one starting structure didn't settle, or rearranged the whole cell, and is left out. The 4f electrons of Dy are held in the core, so any band edge, level or trapping that they would bring is left out."]}, "run_times": {"this_property": ["Our DFT code, r²SCAN single point (24 atoms, 24 k-points): 29 s on 4 vCPUs (Intel Xeon).", "Our DFT code, HSE06 single point with band energies (24 atoms, 18 k-points, bands at 1 k-point): 70 s on 16 vCPUs (AMD EPYC).", "Our DFT code, r²SCAN single point with band energies (24 atoms, 64 k-points, bands at 4 k-points): 10 s on 16 vCPUs (AMD EPYC).", "Our DFT code, r²SCAN DFPT Γ-point phonons, permittivity and Born charges with their ground state (24 atoms, 24 k-points): 9.2 min on 16 vCPUs (AMD EPYC).", "pydefect, finite-size charge corrections, 16 runs: 2 to 4 s each on 4 vCPUs, summing to 43 s.", "Its runs, timed or not, include those on the perfect crystal, and any on an element, but not those behind its hull of competing phases."]}}